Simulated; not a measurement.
{"formula": "Fe6Ge5", "space_group": "C2/m", "property": "lattice thermal conductivity", "of": {"temperature_K": 300}, "method": {"name": "the phonons' Boltzmann equation with three-phonon, four-phonon and isotope scattering but none by electrons or spins, and wave-like tunnelling between branches, on forces from r²SCAN", "program": "The DFT code, phono3py 4.13 and FourPhonon 1.3, with our own scripts for the force constants", "known_error": "In our test on six metals, against the lattice's part in published calculations that have the electrons' scattering, three came within 15% and three were about 2 to 4 times too high, and four carbides and nitrides that we checked for their high values were 4 to 9 times too high."}, "notes": ["The conductivity is a mean over directions, for the perfect lattice as it is at 0 K, whether or not that survives to this temperature.", "The force constants were fitted to the forces in 70 randomly displaced supercells, without the long-range forces of Born charges, which need a gap.", "The forces are those of the ferromagnetic state that was calculated, at 0 K. Heat that the spins carry is left out, and so is their scattering of phonons. That scattering would lower the lattice's part, above all where the spins are disordered.", "In r²SCAN the crystal has no gap, or one of under 0.1 eV. Heat that electrons carry, which is most of a good metal's, is left out, and so is their scattering of phonons. In our test, InAs, InSb and black phosphorus, whose calculated gaps are under 0.1 eV, came within 13% of their measured conductivities. Cu, TiC and θ-TaN came within 15% of the lattice's part in published calculations that have that scattering, but W was 4 times as high. Al was about 2 to 3.5 times as high as published even without it. TiN, HfN, TaC and NbC, which were checked for their high values, were 4 to 9 times as high as published lattice parts.", "The strongest bonds set the cubic forces' share, which says little of a loosely held atom.", "The carriers' medians are weighted by the heat that each mode carries, and that of the free path needn't be the product of the other two. These medians follow whichever modes still carry the heat, so more scattering can raise them.", "Branches are counted from the lowest at each wavevector.", "The phonons' mesh has 250 wavevectors, and a listed mode's share of the heat is that of all its equivalent wavevectors together. The modes nearest Γ also stand for the longer waves that the mesh misses, so their shares, and those of the lowest frequencies, depend on the mesh.", "Tunnelling between branches is in the conductivity, and is left out of the shares of the heat and of the medians.", "The grains' walls are taken to scatter every phonon. The values by axis within one grain have the bulk crystal's tunnelling.", "An element's sites are numbered in the order in which the structure lists them.", "The heat capacity and the diffusivity too are the vibrations' alone.", "The supercells' electrons are smeared by 0.2 eV, which weakens any anomaly that comes from the Fermi surface.", "Wavevectors q are in the reciprocal axes of the conventional cell.", "The remaining notes are on the crystal's structure and ground state.", "r²SCAN puts the magnetic metals Cr, Fe and Co too low in energy beside many of their compounds, so one that has been made can seem unstable, most of all where that element is among its competing phases.", "r²SCAN can give a metal moments that are too large, or that the real one lacks, and can choose the wrong order."], "structure": {"cell": {"a": 9.848, "b": 7.941, "c": 7.772, "beta": 107.58}, "sites": [["Fe", "4e", 0.25, 0.25, 0], ["Fe", "4g", 0, 0.2514, 0], ["Fe", "4i", 0.0634, 0, 0.7728], ["Fe", "4i", 0.387, 0, 0.52], ["Fe", "8j", 0.1988, 0.247, 0.3231], ["Ge", "4i", 0.1386, 0, 0.5018], ["Ge", "4i", 0.151, 0, 0.1108], ["Ge", "4i", 0.346, 0, 0.8849], ["Ge", "8j", 0.0603, 0.3024, 0.7123]], "relaxed_in": "r²SCAN", "starting_structure": "a calculated one from the Materials Project"}, "values": {"conductivity_W_per_m_K": 2.7, "conductivity_by_axis_W_per_m_K": {"a": 3.0, "b": 2.8, "c": 2.3}, "principal_conductivities_W_per_m_K": [2.1, 2.8, 3.1], "isotopically_pure_conductivity_W_per_m_K": 2.7, "conductivity_in_100_nm_grains_W_per_m_K": 2.3, "conductivity_by_axis_within_one_100_nm_grain_W_per_m_K": {"a": 2.7, "b": 2.4, "c": 1.9}, "frequency_below_which_heat_is_carried_in_100_nm_grains_cm-1": {"50%": 65, "90%": 186}, "percent_of_heat_by_the_lowest_three_branches_in_100_nm_grains": 57, "lattice_thermal_diffusivity_mm2_per_s": 0.91, "isochoric_heat_capacity_MJ_per_m3_K": 2.93, "heat_carriers": {"median_free_path_nm": 12, "median_speed_km_per_s": 2.6, "median_lifetime_ps": 4.2, "percent_of_heat_capacity_that_carries_half_the_heat": 0.87}, "frequency_below_which_heat_is_carried_cm-1": {"50%": 59, "90%": 173}, "percent_of_heat_by_frequency_cm-1": {"0 to 25": 7, "25 to 50": 32, "50 to 75": 23, "75 to 100": 13, "100 to 125": 7, "125 to 150": 5, "150 to 175": 4, "175 to 200": 3, "200 to 225": 2, "over 225": 4}, "percent_of_heat_by_branch": {"1": 19, "2": 23, "3": 22, "4": 3, "5": 3, "6": 2, "7 to 66": 29}, "modes_that_carry_the_most_heat": [{"branch": 3, "at": "q = (0, 1/5, 0)", "equivalent_wavevectors": 2, "frequency_cm-1": 46, "speed_km_per_s": 5.3, "lifetime_ps": 13, "percent_of_heat": 3.8}, {"branch": 3, "at": "q = (0, 0, 1/5)", "equivalent_wavevectors": 2, "frequency_cm-1": 47, "speed_km_per_s": 5.0, "lifetime_ps": 13, "percent_of_heat": 3.6}, {"branch": 3, "at": "q = (1/5, 1/5, 0)", "equivalent_wavevectors": 4, "frequency_cm-1": 52, "speed_km_per_s": 4.5, "lifetime_ps": 8.4, "percent_of_heat": 2.9}, {"branch": 3, "at": "q = (0, 1/5, 1/5)", "equivalent_wavevectors": 4, "frequency_cm-1": 63, "speed_km_per_s": 4.9, "lifetime_ps": 6.0, "percent_of_heat": 2.6}, {"branch": 3, "at": "q = (1/5, 0, 0)", "equivalent_wavevectors": 2, "frequency_cm-1": 39, "speed_km_per_s": 5.5, "lifetime_ps": 10, "percent_of_heat": 2.6}, {"branch": 2, "at": "q = (0, 1/5, 1/5)", "equivalent_wavevectors": 4, "frequency_cm-1": 38, "speed_km_per_s": 2.9, "lifetime_ps": 14, "percent_of_heat": 2.0}, {"branch": 2, "at": "q = (1/5, 1/5, 0)", "equivalent_wavevectors": 4, "frequency_cm-1": 38, "speed_km_per_s": 3.6, "lifetime_ps": 8.8, "percent_of_heat": 1.9}, {"branch": 1, "at": "q = (1/5, 0, 0)", "equivalent_wavevectors": 2, "frequency_cm-1": 17, "speed_km_per_s": 2.3, "lifetime_ps": 41, "percent_of_heat": 1.8}], "heat_capacity_weighted_anharmonic_linewidth_percent_of_frequency": 2.2, "cubic_forces_at_classical_thermal_displacements_percent_of_harmonic": 18, "four_phonon_percent_of_heat_carrying_phonons_scattering": 6, "tunnelling_percent_of_conductivity": 22}, "ground_state": {"method": "r²SCAN", "program": "dft", "energy_above_hull_meV_per_atom": 103, "magnetic_order": "ferromagnetic"}, "notes_on_the_results": {"notes": ["The direction of the lowest principal value lies 10° from the normal to a and b.", "The conductivity would be 5% higher without four-phonon scattering, and unchanged in the relaxation-time approximation.", "Our own correction for the longest sound waves, which phono3py's mesh samples poorly, gives 12% of the conductivity.", "Tunnelling isn't calculated again for the mean values without four-phonon scattering, with one isotope of each element and in grains, but is held at 0.60 W/(m K).", "By the fitted force constants, the lowest optical mode at Γ is 65 cm⁻¹, with 56% of its kinetic energy on Fe (34% on Fe5 and 13% on Fe4) and 44% on Ge (33% on Ge4); and the lowest mode of the waves that double the cell, at q = (0, 0, 1/2), is 38 cm⁻¹, moving the atoms mostly along a, with 54% of its kinetic energy on Ge (26% on Ge4 and 16% on Ge3) and 46% on Fe (18% on Fe5 and 11% on Fe2). Under 40 cm⁻¹ the fit can be off by tens of cm⁻¹, and can hide a weak instability.", "A separate calculation of its harmonic spectrum, by frozen waves, found no imaginary mode at its own wavevectors."]}, "run_times": {"this_property": ["Drawing of randomly displaced supercells: 2 s on 4 vCPUs (AMD EPYC).", "r²SCAN single point, 72 runs (spin-polarised): from 2.2 min (66 atoms, 24 k-points) to 7.8 min (110 atoms, 24 k-points) on 16 vCPUs (AMD EPYC), summing to 5.7 h.", "r²SCAN single point, 2 runs (110 atoms, 36 k-points, spin-polarised): 5.0 to 6.9 min each on 32 vCPUs (AMD EPYC).", "phono3py and FourPhonon, phonon Boltzmann transport with three-phonon scattering and randomly sampled four-phonon processes, after a fit of force constants to given forces (22 atoms, 250 three-phonon q-points): 5.6 min on 16 vCPUs (Intel Xeon).", "Together these used 100 vCPU-hours."]}}